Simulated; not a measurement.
{"formula": "Hf2Nb4Al3C3", "space_group": "C2/c", "property": "electric field gradients and quadrupole couplings", "method": {"name": "r²SCAN", "program": "dft", "known_error": "In our tests on 74 crystals, 83 quadrupole couplings of various elements lay typically 10% from the measured ones, and within 25% four times in five, though small ones can be far off."}, "notes": ["The gradients are for atoms at rest. Vzz is the tensor's principal value of largest size. A coupling is the size of eQVzz/h, for the isotope's tabulated quadrupole moment Q (Stone, IAEA, INDC(NDS)-0833, 2021). A site's number counts its element's sites in the structure's order.", "Spin–orbit coupling is left out, which can move the gradients at and beside Hf. In our tests it moved some heavy elements' by next to nothing, and Bi's in Bi₂Se₃ by over half."], "caution": "Some of these results are doubtful; see the notes after them.", "structure": {"cell": {"a": 9.454, "b": 5.458, "c": 14.42, "beta": 102.72}, "sites": [["Hf", "8f", 0.0494, 0.0825, 0.9031], ["Nb", "8f", 0.1119, 0.4134, 0.0853], ["Nb", "8f", 0.2228, 0.4179, 0.4147], ["Al", "4e", 0, 0.5383, 0.25], ["Al", "8f", 0.1895, 0.1056, 0.2509], ["C", "4c", 0.25, 0.25, 0], ["C", "8f", 0.0834, 0.2501, 0.5]], "relaxed_in": "r²SCAN", "starting_structure": "a calculated one from the Open Quantum Materials Database"}, "values": {"sites": {"Hf": {"Vzz_1e21_V_per_m2": 8.6, "asymmetry": 0.25, "isotope": "177Hf", "quadrupole_coupling_size_MHz": 701, "highest_NQR_line_MHz": 149}, "Nb1": {"Vzz_1e21_V_per_m2": 3.46, "asymmetry": 0.34, "isotope": "93Nb", "quadrupole_coupling_size_MHz": 26.8, "highest_NQR_line_MHz": 4.42}, "Nb2": {"Vzz_1e21_V_per_m2": 3.51, "asymmetry": 0.38, "isotope": "93Nb", "quadrupole_coupling_size_MHz": 27.2, "highest_NQR_line_MHz": 4.48}, "Al1": {"Vzz_1e21_V_per_m2": -4.16, "asymmetry": 0.29, "Vzz_axis": "at 36° to its shortest bond (to Nb)", "isotope": "27Al", "quadrupole_coupling_size_MHz": 14.8, "highest_NQR_line_MHz": 4.36}, "Al2": {"Vzz_1e21_V_per_m2": -4.21, "asymmetry": 0.31, "Vzz_axis": "at 36° to its shortest bond (to Nb)", "isotope": "27Al", "quadrupole_coupling_size_MHz": 14.9, "highest_NQR_line_MHz": 4.39}, "C1": {"Vzz_1e21_V_per_m2": 0.31, "asymmetry": 0.34}, "C2": {"Vzz_1e21_V_per_m2": 0.3, "asymmetry": 0.4}}}, "ground_state": {"method": "r²SCAN", "program": "dft", "energy_above_hull_meV_per_atom": 34, "magnetic_order": "none"}, "notes_on_the_results": {"notes": ["By Löwdin's projections, Al1's p orbital along the axis of Vzz holds 0.97 electrons, and the two across it 0.67 each on average; Al2's p orbital along the axis of Vzz holds 0.98 electrons, and the two across it 0.67 each on average. These counts move charge from anions to cations, so they compare only between sites with like neighbours, and to about 0.03 electron. In our tests such counts followed large changes of a gradient, but not always those of about 10%.", "At Hf, Nb1, Nb2, C1 and C2, a coarser mesh of k-points may change the gradient by up to a quarter, or by 0.04 × 10²¹ V/m² where it is small."]}, "run_times": {"this_property": ["r²SCAN single point with electric field gradients, 2 runs (24 atoms): 11 s (243 k-points) and 33 s (576 k-points) on 16 vCPUs (AMD EPYC).", "r²SCAN single point (24 atoms, 243 k-points): 54 s on 16 vCPUs (Intel Xeon).", "Together these used 26 vCPU-minutes."]}}